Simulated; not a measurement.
{"formula": "Y2Zn3Ge4", "space_group": "Cmce", "property": "Bader charges", "method": {"name": "r²SCAN, with Bader's analysis of the density", "program": "our DFT code", "known_error": "In our tests on over 100 crystals, our DFT code's and VASP's mean charges of an element differed by 0.01 e in the median, and by about 0.3 e at most, in perchlorates, where our DFT code's match a calculation with all the electrons."}, "notes": ["Sites are numbered by element in the order of the structure's list, and are given only where an element's atoms differ by 0.05 e or more.", "A Bader charge is not an oxidation state: in a salt it's usually smaller, and in an alloy it also counts how the atoms share the space.", "Our own script averages the atoms' charges, and gives any maximum of the density on a bond between two like atoms of a non-metal or metalloid to those atoms.", "Electrons between the atoms, as in an electride, count as an atom's unless the density has a maximum there."], "structure": {"cell": {"a": 5.754, "b": 15.112, "c": 7.743}, "sites": [["Y", "8f", 0, 0.117, 0.4173], ["Zn", "4a", 0, 0, 0], ["Zn", "8e", 0.25, 0.2885, 0.25], ["Ge", "8e", 0.25, 0.4537, 0.25], ["Ge", "8f", 0, 0.1902, 0.0535]], "relaxed_in": "r²SCAN", "starting_structure": "a calculated one from the Alexandria database"}, "values": {"mean_charges_e": {"Y": 1.64, "Zn": 0.11, "Ge": -0.9}, "charges_of_unlike_sites_e": {"Zn1": 0.22, "Zn2": 0.05, "Ge1": -0.84, "Ge2": -0.96}, "mean_basin_volumes_Å3": {"Y": 16.1, "Zn": 14.7, "Ge": 23.0}}, "ground_state": {"method": "r²SCAN", "program": "our DFT code", "energy_above_hull_meV_per_atom": 102, "magnetic_order": "none"}, "run_times": {"this_property": ["Our DFT code, r²SCAN single point with Bader charges (18 atoms, 300 k-points): 12 s on 16 vCPUs (AMD EPYC)."]}}